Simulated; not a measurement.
{"title": "Diffusion of Ni through hexagonal MoC, by C vacancies", "series": ["Guests in hexagonal MoC, on the C site", "Ni in conducting carbides, on a non-metal's site"], "method": "Plane-wave PAW DFT in our DFT code, in a neutral periodic cell of the ideal crystal, of fixed size, at 0 K, with no zero-point energy or spin–orbit coupling. The learned potential PET-OMat-S 1.0 proposed starting structures, and gives none of the values. r²SCAN relaxed them with quicker settings: a 2×2×2 k-mesh, a smearing of 0.2 eV, coarser grids, larger cores for a host's late metals, and plane waves that fade out around 390 eV. r²SCAN's energies are single points at those structures, on a 6×6×6 mesh (interpolated from a coarser one) with that cutoff at 510 eV and a search for lower electronic and magnetic states, and are extrapolated from a smearing of 0.1 eV to none. PBEsol, RPBE and optB86b-vdW gave single points on the coarse mesh, with spin only where r²SCAN has moments and with those structures stretched to each one's own lattice, and take r²SCAN's correction for the mesh. HSE06 did likewise at r²SCAN's lattice, for r²SCAN's lowest form and highest saddle alone, though a hybrid on so coarse a mesh is unreliable in a conductor.", "search": "The potential found 17 forms and tried 101 paths between them. r²SCAN then made 20 relaxations, screened the saddles that could matter by single points, and made 11 climbing-image elastic bands, from bent starts. No saddle's vibrations were calculated. The search allows one vacancy, within 5.1 Å of the guest, and at most one host atom on a wrong site, so it leaves out clusters of vacancies. This is diffusion through the perfect lattice, while in a real film grain boundaries are often much faster.", "definitions": "The migration barrier is the highest saddle of the lowest path found on which the guest can travel without end, over the defect's lowest form. The pair has to travel as a whole, so the vacancy must also get round the guest, or leave it and come back. A binding energy is positive where the two attract. The activation energies are the highest saddle over the lone guest on its site, with and without the cost of making the vacancy, and hold at low temperature while few guests are paired. But where a vacancy costs less than the binding energy, most guests on these sites are paired in equilibrium, so the one with equilibrium vacancies counts from the pair, and equals the migration barrier. Clusters aren't allowed for. A guest that prefers another sort of site has to pay that difference too. A removed host atom goes to a reservoir at either of two limits. Each is where the host meets that pure element (body-centred cubic Mo; diamond) or, if that comes first, where the other element's vacancies cost nothing. Each method has its own limits, which are named as in r²SCAN. These are outer bounds, which ignore antisites, the host's other compounds and any that the guest would form. A relaxation volume is by how much the defect would swell the crystal at a fixed shape (which the bulk modulus also assumes), and directions are on the conventional cell's three axes.", "known_errors": "Against measurements, the main method's activation energies with equilibrium vacancies, taken at a pure element's chemical potential or midway between the two and not at these records' narrower limits, were 51% off on average (2.25 eV, and at worst 101% too high, for Mo in MoSi₂) for 10 cases in TiC, ZrC, NbC, NiAl, MoSi₂, TiSi₂, CoSi₂ and TiN, and 9 were too high. That misses our mark for the values. The other functionals erred alike. The cell's size and the search's limits explain a part. The rest, which wasn't tested, is probably that real samples are off stoichiometry, and diffuse by clusters of defects or along boundaries. So diffusion in a real film may be many decades faster. The barrier wasn't checked apart from the other terms. In tests, a final mesh 1.6 times as dense moved 9 barriers by 0.01 eV on average (0.4% of their size, and 0.03 eV at most), and 21 vacancies' formation energies by 0.03 eV on average (1.4% of their size, and 0.13 eV at most). Cells of twice the size moved 14 barriers by 0.09 eV on average (3.0% of their size, and 0.39 eV at most), and 12 vacancies' formation energies by 0.07 eV on average (2.3% of their size, and 0.29 eV at most). VASP in our DFT code's place moved 7 barriers by 0.01 eV on average (0.3% of their size, and 0.02 eV at most), and 4 vacancies' formation energies by 0.01 eV on average (0.3% of their size, and 0.02 eV at most). The search can miss a lower path or form. Of 53 routes that a test searched again, twice as hard and with other potentials, 4 ended with a saddle or a resting form over 0.1 eV lower, and 2 with one that much higher, by up to 23% of the barrier. Binding energies are less sure in proportion. The denser mesh moved 7 of them by 0.03 eV on average (9% of their size, and 0.06 eV at most), and the larger cells moved 10 by 0.04 eV (10%, and 0.14 eV at most).", "host": {"name": "hexagonal MoC", "structure": "WC type", "space_group": "P-6m2 (187)", "r²SCAN lattice constants, Å": [2.912, 2.912, 2.817], "r²SCAN bulk modulus, GPa": 365, "supercell": "128 sites, at least 11.27 Å from their images", "formation energy, eV per atom": {"r²SCAN": -0.21, "PBEsol": -0.22, "RPBE": -0.18, "optB86b-vdW": -0.22}, "r²SCAN mean Bader charges, e": {"Mo": 1.34, "C": -1.34}, "r²SCAN chemical potentials, in eV from the pure elements'": {"Mo-rich": {"Mo": 0.0, "C": -0.43}, "C-rich": {"Mo": -0.43, "C": 0.0}}}, "values": {"migration barrier, eV": {"r²SCAN": 1.98, "PBEsol": 1.83, "RPBE": 1.72, "optB86b-vdW": 1.85, "HSE06": 1.92}, "vacancy's formation energy, eV": {"against pure C": {"r²SCAN": 2.1, "PBEsol": 2.12, "RPBE": 1.87, "optB86b-vdW": 2.12}, "Mo-rich": {"r²SCAN": 1.68, "PBEsol": 1.67, "RPBE": 1.5, "optB86b-vdW": 1.67}, "C-rich": {"r²SCAN": 2.1, "PBEsol": 2.12, "RPBE": 1.87, "optB86b-vdW": 2.12}}, "activation energy with equilibrium vacancies, eV": {"Mo-rich": {"r²SCAN": 3.41, "PBEsol": 3.23, "RPBE": 2.96, "optB86b-vdW": 3.26}, "C-rich": {"r²SCAN": 3.83, "PBEsol": 3.68, "RPBE": 3.33, "optB86b-vdW": 3.71}}, "binding energy of the lowest pair, eV": {"r²SCAN": 0.25, "PBEsol": 0.27, "RPBE": 0.27, "optB86b-vdW": 0.27}, "activation energy at a fixed concentration of vacancies, eV": {"r²SCAN": 1.73, "PBEsol": 1.56, "RPBE": 1.46, "optB86b-vdW": 1.59}, "r²SCAN binding energy of a pair 5.04 Å apart, partly with the quicker settings, eV": -0.03, "the path's highest hop that moves the guest": {"in which": "the guest moves 1.84 Å", "its top over the lowest pair, eV": {"r²SCAN": 0.19, "PBEsol": 0.25, "RPBE": 0.22, "optB86b-vdW": 0.27}}, "directions": "That barrier is for travel within the (0 0 1) plane or any equivalent. A vacancy that goes further than 5.1 Å from the guest wasn't tried, and might open more directions at that barrier.", "migration barrier in all three dimensions (an upper bound), eV": {"r²SCAN": 3.92, "PBEsol": 4.16, "RPBE": 3.79, "optB86b-vdW": 4.1}, "agreement": "r²SCAN, PBEsol, RPBE and optB86b-vdW put the migration barrier from 1.72 to 1.98 eV, a spread of 13% of r²SCAN's value."}, "rates": {"about": "Each is log₁₀ of a rate in s⁻¹, as ν exp(−E/kT) with that functional's energy. ν is 17 THz, the frequency in a sine-shaped well of the limiting hop's r²SCAN height, length and mass. That leaves out the entropy and the number of equivalent hops, which can add two or more decades, and an error of 0.1 eV is 0.75 decades at 400 °C.", "one pair's passages over the highest saddle": {"100 °C": {"r²SCAN": -13.5, "PBEsol": -11.5, "RPBE": -10.0, "optB86b-vdW": -11.8}, "400 °C": {"r²SCAN": -1.6, "PBEsol": -0.5, "RPBE": 0.3, "optB86b-vdW": -0.6}, "800 °C": {"r²SCAN": 3.9, "PBEsol": 4.6, "RPBE": 5.1, "optB86b-vdW": 4.5}}}, "the lowest form, in r²SCAN": {"form": "The guest is on a site of C, 0.1 Å from its centre. Empty site: C (2.8 Å from the guest).", "guest's nearest atoms' distances, Å": {"Mo": [2.29, 2.29, 2.31, 2.31, 2.35, 2.35], "C": [2.82, 2.82, 2.86, 2.86, 2.96]}, "guest's Bader charge, e": -0.49, "guest's Bader volume, Å³": 11.1, "guest's moment, μB": 0.0, "relaxation volume, Å³": 7.5, "atoms around the guest (x y z from it, Å)": "Mo -0.09 -1.71 -1.52; Mo -0.08 -1.71 1.52; Mo 1.49 0.96 -1.48; Mo 1.49 0.96 1.48; Mo -1.58 0.94 1.46; Mo -1.58 0.94 -1.46; C -0.07 0.07 -2.81; C -0.06 0.07 2.82; C -1.47 -2.45 0.00; C 2.86 0.09 0.00; C 1.42 2.59 0.00; C -2.98 0.09 0.00; C -1.54 2.59 0.00"}, "the highest saddle, in r²SCAN": {"on a hop in which": "an atom of C moves 1.66 Å", "that atom's nearest atoms' distances, Å": {"C": [1.99], "Mo": [2.04, 2.04, 2.16, 2.16, 2.5, 2.5]}, "guest's nearest atoms' distances, Å": {"Mo": [2.28, 2.28, 2.33, 2.33, 2.35, 2.36], "C": [2.84, 2.84, 2.9, 2.95]}, "guest's Bader charge, e": -0.55, "guest's Bader volume, Å³": 11.5, "guest's moment, μB": 0.0, "relaxation volume, Å³": 9.6, "atoms around the guest (x y z from it, Å)": "Mo 0.07 -1.69 1.54; Mo 0.07 -1.69 -1.54; Mo -1.51 1.01 1.47; Mo -1.51 1.01 -1.47; Mo 1.55 0.99 1.47; Mo 1.55 0.99 -1.47; C 0.03 0.14 2.83; C 0.03 0.14 -2.83; C -2.90 0.14 0.00; C 2.95 0.13 0.00; C -0.27 -2.99 0.00; C -1.46 2.65 0.00; C 1.50 2.64 0.00"}, "path": {"about": "Energies here are r²SCAN's with the quicker settings, over form A, which is the lowest with the final ones. These hops can be repeated without end, and each round advances the guest by 2.52 Å along [1 -1 0] on average.", "forms": {"A": {"energy, eV": 0.0, "form": "The guest is on a site of C, 0.1 Å from its centre. Empty site: C (2.8 Å from the guest)."}, "B": {"energy, eV": 1.76, "form": "The guest is on a site of C, 0.26 Å from its centre. Empty or shared sites: C (2.7 Å from the guest), C (2.7 Å from the guest). An atom of C (3.2 Å from the guest) lies off the sites, 1.55 Å from an atom of C."}, "C": {"energy, eV": 0.05, "form": "The guest lies off the sites, 1.16 Å from the nearest. Empty sites: C (1.2 Å from the guest), C (1.9 Å from the guest)."}}, "hops": [{"from": "A", "to": "B", "in which": "an atom of C moves 1.66 Å", "top, eV": 2.04}, {"from": "B", "to": "A", "in which": "an atom of C moves 1.66 Å", "top, eV": 2.04}, {"from": "A", "to": "A", "in which": "an atom of C moves 2.93 Å", "top, eV": 1.73}, {"from": "A", "to": "C", "in which": "the guest moves 1.84 Å", "top, eV": 0.24}, {"from": "C", "to": "A", "in which": "the guest moves 1.07 Å", "top, eV": 0.23}]}, "run_times": ["r²SCAN relaxation of the perfect supercell, in our DFT code (128 atoms): 54 s on 16 vCPUs (AMD EPYC).", "r²SCAN single points at the full cutoff, on the fine mesh with a search for lower electronic states, and on the coarse mesh, in our DFT code, 8 runs (127 to 128 atoms): 679 to 2,543 s each on 16 vCPUs (AMD EPYC, Intel Xeon).", "single points in PBEsol, RPBE, optB86b-vdW, in our DFT code, 4 runs (127 to 128 atoms): 182 to 1,379 s each on 8 vCPUs (AMD EPYC, Intel Xeon).", "relaxations of a reference crystal or molecule in each functional, in our DFT code, 8 runs (1 to 8 atoms): 5 to 45 s each on 8 vCPUs (AMD EPYC).", "a search for forms and paths with the learned potential PET-OMat-S 1.0, which only proposes structures (127 atoms): 833 s on 8 vCPUs (AMD EPYC).", "a stretch of the search for the lowest path, which is many r²SCAN relaxations and elastic bands, in our DFT code, 3 runs (127 atoms): 2,194 to 3,232 s each on 16 vCPUs (Intel Xeon).", "single points in HSE06, in our DFT code (127 atoms): 59 s on one H100.", "a search for single sites' forms with the learned potential PET-OMat-S 1.0, which only proposes structures, 2 runs (127 to 128 atoms): 41 to 516 s each on 4 vCPUs (AMD EPYC).", "r²SCAN relaxations of one site, in our DFT code, 2 runs (127 to 128 atoms): 56 to 322 s each on 8 vCPUs (AMD EPYC)."]}